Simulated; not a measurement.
{"formula": "Ba3MnSn2O9", "space_group": "P-3m1", "property": "electronic permittivity and Born charges", "method": {"name": "HSE06 perturbation theory, with the ions held, on the structure from r²SCAN+U (U = 1.7 eV on Mn), in its magnetic order and averaged over that order's domains", "program": "dft", "known_error": "In our tests of HSE06 on 15 magnetic insulators, beside four in which it gave no value or didn't finish, the electronic permittivity was typically 6% from the measured one, and no crystal's mean error was much over 10%, except in two compounds of Eu, whose values were 20 and 51% too high."}, "notes": ["The indices and the reflectance, at normal incidence, hold well below the gap and above the vibrations, and the polarisability is by Clausius and Mossotti's relation. A single permittivity is a mean over directions, and the single index and the reflectance follow from the mean electronic permittivity. The principal indices are listed lowest first, and the birefringence is their spread.", "Tensors have x along a and y in the plane of a and b, and a Born tensor is that of the atom at its site's listed position, with a row for each direction of the field. An element's sites are numbered in the structure's order.", "The structure's stability wasn't tested in HSE06.", "The values leave out spin–orbit coupling.", "The remaining notes are on the crystal's structure and ground state.", "In our tests on oxides, the gap in r²SCAN with a U missed measured ones by 0.5 eV on average, and was about as often too wide as too narrow.", "r²SCAN+U can choose the wrong magnetic order, or give one to a crystal that really has none."], "caution": "Some of these results are doubtful; see the notes after them.", "values": {"electronic_permittivity": 5.07, "refractive_index": 2.25, "principal_refractive_indices": [2.238, 2.257, 2.257], "birefringence": 0.019, "reflectance_below_the_gap": 0.148, "electronic_polarisability_Å3_per_formula_unit": 27.5, "electronic_permittivity_tensor": [[5.09, 0, 0], [0, 5.09, 0], [0, 0, 5.01]], "born_charges_e": [{"site": "Ba1", "mean": 2.79, "tensor": [[2.58, 0, 0], [0, 2.58, 0], [0, 0, 3.22]]}, {"site": "Ba2", "mean": 2.73, "tensor": [[2.85, 0, 0], [0, 2.85, 0], [0, 0, 2.51]]}, {"site": "Mn", "mean": 4.83, "tensor": [[5.11, 0, 0], [0, 5.11, 0], [0, 0, 4.29]]}, {"site": "Sn", "mean": 5.21, "tensor": [[5.16, 0, 0], [0, 5.16, 0], [0, 0, 5.33]]}, {"site": "O1", "mean": -2.5, "tensor": [[-2.1, 0, 0], [0, -2.66, -0.44], [0, -0.82, -2.74]]}, {"site": "O2", "mean": -2.67, "tensor": [[-3.27, 0.89, -1.2], [0.89, -2.25, 0.69], [-1.0, 0.57, -2.49]]}]}, "structure": {"cell": {"a": 5.736, "c": 7.024}, "sites": [["Ba", "1a", 0, 0, 0], ["Ba", "2d", "1/3", "2/3", 0.337], ["Mn", "1b", 0, 0, 0.5], ["Sn", "2d", "1/3", "2/3", 0.8272], ["O", "3e", 0.5, 0, 0], ["O", "6i", 0.1606, 0.8394, 0.6597]], "relaxed_in": "r²SCAN+U (U = 1.7 eV on Mn)", "starting_structure": "a calculated one from the Alexandria database"}, "ground_state": {"method": "r²SCAN+U", "program": "dft", "energy_above_hull_meV_per_atom": 49, "magnetic_order": "antiferromagnetic"}, "notes_on_the_results": {"notes": ["Where the gap without exact exchange is narrow or closed, as it is here, HSE06's electronic permittivity can be far off."]}, "run_times": {"this_property": ["HSE06 single point (30 atoms, 18 k-points, spin-polarised): 34 s on 16 vCPUs (AMD EPYC).", "HSE06 DFPT permittivity and Born charges with their ground state (30 atoms, 18 k-points, further k-points of its own for the field's response, spin-polarised): 24 min on 32 vCPUs (Intel Xeon).", "Together these used 13 vCPU-hours."]}}